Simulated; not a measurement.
{"formula": "RbInZrBr6", "space_group": "P-31c", "property": "orbital make-up of the electronic states", "method": {"name": "r²SCAN+rVV10, with Löwdin's projections of the states", "program": "our DFT code", "known_error": "In our tests on 61 crystals, our DFT code and VASP agreed within 0.05 eV on a centre and 1 point on a share nine times in ten, but another choice of orbitals often changes a share by 10 to 60% of itself, and typically moves a centre by 0.1 eV, or by 0.3 for an early metal's d and 0.7 for a metal's p."}, "notes": ["Our DFT code projects the states on free atoms' orbitals, made orthogonal by Löwdin's method, and our own script averages over energy, so counts and shares are approximate.", "A shell's centre is the mean energy of the middle 80% of its filled states, over all its element's atoms, and its marks are the means around their 10% and 90% points. Its count includes its share of the bonds, so a formally empty shell has one too.", "Energies are from the valence-band top, and states are counted down to −17 eV. A shell may have gaps between its marks, so its centre is a mean and needn't be a level. Weight in a distant band can pull a mark far out, and the centre too.", "The shares of the highest filled and the lowest empty state are means over any states that are degenerate with them. Those within 0.3 eV can differ, since a flatter band nearby can outweigh that state.", "The rest of the states lies in shells that aren't named, such as most elements' outer s, or in no orbital, as between the atoms. Most metals' empty p shells aren't projected on, so their neighbours' counts and shares take in part of that weight.", "These states are calculated without spin–orbit coupling, which would split Br 4p, In 5p and Rb 4p.", "The remaining notes are on the crystal's structure and ground state.", "The gap of a halide in r²SCAN+rVV10 is typically 25 to 35% too narrow, by our tests."], "values": {"filled_shells": {"Rb 4p": {"electrons_per_atom": 6.0, "centre_eV": -10.11, "lower_mark_eV": -10.2, "upper_mark_eV": -10.1}, "In 5s": {"electrons_per_atom": 1.9, "centre_eV": -2.04, "lower_mark_eV": -4.3, "upper_mark_eV": 0.0}, "In 5p": {"electrons_per_atom": 0.8, "centre_eV": null, "lower_mark_eV": null, "upper_mark_eV": -1.7}, "Zr 4d": {"electrons_per_atom": 2.5, "centre_eV": null, "lower_mark_eV": null, "upper_mark_eV": -1.6}, "Br 4p": {"electrons_per_atom": 5.4, "centre_eV": -2.3, "lower_mark_eV": -3.6, "upper_mark_eV": -1.2}}, "shares_within_0.3_eV_of_the_valence_band_top_percent": {"In 5s": 45, "Br 4p": 45, "Zr 4d": 7, "the rest": 2}, "shares_within_0.3_eV_of_the_conduction_band_bottom_percent": {"Zr 4d": 78, "Br 4p": 16, "In 5p": 3, "In 5s": 1, "the rest": 4}, "shares_of_the_highest_filled_state_percent": {"Br 4p": 46, "In 5s": 45, "Zr 4d": 7, "the rest": 1}, "shares_of_the_lowest_empty_state_percent": {"Zr 4d": 80, "Br 4p": 12, "In 5p": 5, "the rest": 3}}, "structure": {"cell": {"a": 7.861, "c": 12.643}, "sites": [["Rb", "2b", 0, 0, 0], ["In", "2c", "1/3", "2/3", 0.25], ["Zr", "2d", "2/3", "1/3", 0.25], ["Br", "12i", 0.0549, 0.3974, 0.6299]], "relaxed_in": "r²SCAN+rVV10", "starting_structure": "a calculated one from the Alexandria database"}, "ground_state": {"method": "r²SCAN+rVV10", "program": "our DFT code", "energy_above_hull_meV_per_atom": 65, "magnetic_order": "none"}, "notes_on_the_results": {"notes": ["Part of In 5p lies far down, among the s bands, which pull its lower mark down to −14.5 eV, and can pull its centre too, which comes out at −4.64 eV, so neither is given as a value.", "Part of Zr 4d lies far down, among the s bands, which pull its lower mark down to −10.2 eV, and can pull its centre too, which comes out at −3.41 eV, so neither is given as a value.", "The highest energy at which Rb 4p holds most of the states is −10.06 eV, and the next band begins 5.70 eV above that."]}, "run_times": {"this_property": ["Our DFT code, r²SCAN+rVV10 single point with density of states (18 atoms, 48 k-points, 320-point k-mesh for the density of states): 23 s on 16 vCPUs (AMD EPYC)."]}}